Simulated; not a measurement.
{"formula": "Mg7Pd2Zn2", "space_group": "C2/m", "property": "Bader charges", "method": {"name": "r²SCAN, with Bader's analysis of the density", "program": "our DFT code", "known_error": "In our tests on over 100 crystals, our DFT code's and VASP's mean charges of an element differed by 0.01 e in the median, and by about 0.3 e at most, in perchlorates, where our DFT code's match a calculation with all the electrons."}, "notes": ["Sites are numbered by element in the order of the structure's list, and are given only where an element's atoms differ by 0.05 e or more.", "A Bader charge is not an oxidation state: in a salt it's usually smaller, and in an alloy it also counts how the atoms share the space.", "Our own script averages the atoms' charges, and gives any maximum of the density on a bond between two like atoms of a non-metal or metalloid to those atoms.", "Electrons between the atoms, as in an electride, count as an atom's unless the density has a maximum there."], "values": {"mean_charges_e": {"Mg": 1.39, "Pd": -3.34, "Zn": -1.53}, "charges_of_unlike_sites_e": {"Mg1": 1.22, "Mg2": 1.35, "Mg3": 1.46}, "mean_basin_volumes_Å3": {"Mg": 8.0, "Pd": 42.3, "Zn": 29.8}}, "structure": {"cell": {"a": 7.127, "b": 8.117, "c": 7.199, "beta": 106.18}, "sites": [["Mg", "2a", 0, 0, 0], ["Mg", "4i", 0.1637, 0, 0.4232], ["Mg", "8j", 0.2063, 0.3125, 0.182], ["Pd", "4i", 0.3828, 0, 0.1684], ["Zn", "4h", 0, 0.3186, 0.5]], "relaxed_in": "r²SCAN", "starting_structure": "a calculated one from the Alexandria database"}, "ground_state": {"method": "r²SCAN", "program": "our DFT code", "energy_above_hull_meV_per_atom": 11, "magnetic_order": "none"}, "run_times": {"this_property": ["Our DFT code, r²SCAN single point with Bader charges (11 atoms, 432 k-points): 18 s on 16 vCPUs (AMD EPYC)."]}}